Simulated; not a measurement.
{"formula": "YFeGe3", "space_group": "I4mm", "property": "magnetic ground state among collinear orders", "method": {"name": "r²SCAN", "program": "dft", "known_error": "On metals of V to Ni other than oxides and halides in our tests, it told rightly whether a magnet has a net moment or is an antiferromagnet in 82 of 96, made strong magnets' net moments 14% too large on average, and gave moments to 13 of 22 that have no magnetic order. Its competing phases and elements may have used any of our builds. Put on one zero, their energies agreed within 0.13 meV per atom in nine of ten, but about one magnetic run in fifty ended in another state."}, "notes": ["The moments are spins alone, and a site's is that within a sphere whose radius is about 0.4 of its atom's shortest bond.", "A label such as Ge1 counts that element's sites, in the structure's order.", "Moments that are too large can reverse the polarisation's sign, as they do in iron.", "r²SCAN puts the magnetic metals Cr, Fe and Co too low in energy beside many of their compounds, so one that has been made can seem unstable, most of all where that element is among its competing phases.", "In our tests r²SCAN made most magnetic metals' net moments too large, a few by over half. A weak moment can be several times too large, and even a large one may not be real."], "caution": "Some of these results are doubtful; see the notes after them.", "structure": {"cell": {"a": 4.244, "c": 9.851}, "sites": [["Y", "2a", 0, 0, 0], ["Fe", "2a", 0, 0, 0.331], ["Ge", "2a", 0, 0, 0.5568], ["Ge", "4b", 0, 0.5, 0.2399]], "relaxed_in": "r²SCAN", "starting_structure": "a calculated one from the Alexandria database"}, "values": {"magnetic_order": "ferromagnetic", "kind_of_order_is_decided_in_this_method": false, "net_moment_μB_per_formula_unit": 0.54, "magnetisation_T": 0.071, "site_moments_μB": {"Y": -0.05, "Fe": 0.8, "Ge1": -0.03}, "spin_polarisation_at_fermi_level_percent": -25, "list_of_orders": [{"order": "parallel spins", "energy_meV_per_magnetic_atom": 0}, {"order": "spins opposed in all of the Fe–Fe pairs at 4.24 Å", "energy_meV_per_magnetic_atom": 6.7}, {"order": "spins opposed in half of the Fe–Fe pairs at 4.24 Å (0.3 μB on Fe)", "energy_meV_per_magnetic_atom": 7.7}, {"order": "no moments", "energy_meV_per_magnetic_atom": 7.9}]}, "ground_state": {"method": "r²SCAN", "program": "dft", "energy_above_hull_meV_per_atom": 97}, "notes_on_the_results": {"notes": ["By their coarse meshes of k-points, the list's energies can be several meV off.", "The polarisation is averaged over about 0.1 eV, and is negative since it favours the minority spin.", "Another structure of this formula, one built by analogy with a form of YNiGe₃, in space group Cmmm, lies 35 meV per atom below the crystal.", "The magnetic order is undecided, since the lowest states are too close to rank with confidence. One of them has no moments, and the values are for another. DFT often gives a metal weak moments that the real one lacks, so this one's may not be real.", "This is the lowest state found from ten collinear starts. The list's distances and energies, per Fe, are from rougher runs with fewer k-points, on the structure relaxed from parallel spins. With the two compared states relaxed and with the full k-points, the best other state, which has no moments, lies 2.9 meV per Fe higher."]}}